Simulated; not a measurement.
{"formula": "VCr3Pt12", "space_group": "P4/mmm", "property": "electric field gradients and quadrupole couplings", "method": {"name": "r²SCAN", "program": "dft", "known_error": "These runs use the DFT code's usual PAW data, as the ground state did."}, "notes": ["The gradients are for atoms at rest. Vzz is the tensor's principal value of largest size. A coupling is the size of eQVzz/h, for the isotope's tabulated quadrupole moment Q (Stone, IAEA, INDC(NDS)-0833, 2021). A site's number counts its element's sites in the structure's order.", "Spin–orbit coupling is left out, which can move the gradients at and beside Pt. In our tests it moved some heavy elements' by next to nothing, and Bi's in Bi₂Se₃ by over half.", "The gradients are those of the magnetic state, whose order, uneven filling of the orbitals or slight distortion can give a site a gradient or an asymmetry that the structure's symmetry forbids. Where it makes a site's atoms differ, the largest is given. An NQR line leaves out the hyperfine field of that order, which would split it.", "The remaining notes are on the crystal's structure and ground state.", "r²SCAN can give a metal moments that are too large, or that the real one lacks, and can choose the wrong order."], "caution": "Some of these results are doubtful; see the notes after them.", "values": {"sites": {"V": {"Vzz_1e21_V_per_m2": -1.56, "asymmetry": 0.0, "isotope": "51V", "quadrupole_coupling_size_MHz": 1.96, "highest_NQR_line_MHz": 0.42}, "Cr1": {"Vzz_1e21_V_per_m2": 0.42, "asymmetry": 0.0, "isotope": "53Cr", "quadrupole_coupling_size_MHz": 1.53, "highest_NQR_line_MHz": 0.767}, "Cr2": {"Vzz_1e21_V_per_m2": -0.78, "asymmetry": 0.0, "isotope": "53Cr", "quadrupole_coupling_size_MHz": 2.82, "highest_NQR_line_MHz": 1.41}, "Pt1": {"Vzz_1e21_V_per_m2": -4.9, "asymmetry": 0.0, "Vzz_axis": "along c"}, "Pt2": {"Vzz_1e21_V_per_m2": -2.99, "asymmetry": 0.0, "Vzz_axis": "along c"}, "Pt3": {"Vzz_1e21_V_per_m2": -3.2, "asymmetry": 0.0, "Vzz_axis": "along c"}, "Pt4": {"Vzz_1e21_V_per_m2": -3.33, "asymmetry": 0.25, "Vzz_axis": "at right angles to c"}, "Pt5": {"Vzz_1e21_V_per_m2": -3.69, "asymmetry": 0.09, "Vzz_axis": "at right angles to c"}}}, "structure": {"cell": {"a": 3.894, "c": 15.601}, "sites": [["V", "1a", 0, 0, 0], ["Cr", "1b", 0, 0, 0.5], ["Cr", "2g", 0, 0, 0.2513], ["Pt", "1c", 0.5, 0.5, 0], ["Pt", "1d", 0.5, 0.5, 0.5], ["Pt", "2h", 0.5, 0.5, 0.2491], ["Pt", "4i", 0, 0.5, 0.123], ["Pt", "4i", 0, 0.5, 0.3753]], "relaxed_in": "r²SCAN", "starting_structure": "a calculated one from the Alexandria database"}, "ground_state": {"method": "r²SCAN", "program": "dft", "energy_above_hull_meV_per_atom": 0, "magnetic_order": "ferromagnetic"}, "notes_on_the_results": {"notes": ["At Pt2, a coarser mesh of k-points changes the gradient by 9%.", "At Pt4, a coarser mesh of k-points changes the gradient by 5%.", "By Löwdin's projections in the DFT code, Pt1's d orbitals hold 8.92 electrons, and dxy + dx²−y² − (dxz + dyz)/2 − dz² is +0.03, with z along the axis of Vzz; Pt4's d orbitals hold 8.94 electrons, and dxy + dx²−y² − (dxz + dyz)/2 − dz² is +0.06, with z along the axis of Vzz; Pt5's d orbitals hold 8.95 electrons, and dxy + dx²−y² − (dxz + dyz)/2 − dz² is +0.06, with z along the axis of Vzz. These counts move charge from anions to cations, so they compare only between sites with like neighbours, and to about 0.03 electron. A positive imbalance makes Vzz more positive, but uneven p orbitals, which aren't counted, often outweigh it.", "The gradient at Pt1, Pt2, Pt3, Pt4 and Pt5 is what is left of large parts that cancel.", "At V, Cr1 and Cr2, a coarser mesh of k-points may change the gradient by up to a quarter, or by 0.04 × 10²¹ V/m² where it is small.", "We haven't compared a gradient at Pt1, Pt2, Pt3, Pt4 and Pt5 with measurement, so the known error doesn't cover it."]}, "run_times": {"this_property": ["r²SCAN single point with electric field gradients (16 atoms, 768 k-points, spin-polarised): 1.7 min on 16 vCPUs (Intel Xeon).", "r²SCAN single point with electric field gradients on a coarser k-mesh as a check (16 atoms, 392 k-points, spin-polarised): 4.2 min on 4 vCPUs (Intel Xeon).", "r²SCAN single point (16 atoms, 864 k-points, spin-polarised): 99 s on 16 vCPUs (AMD EPYC).", "Together these used 71 vCPU-minutes."]}}